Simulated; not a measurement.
{"title": "The residual resistivity of amorphous Ni72Al18C10", "composition, at.%": {"Ni": 72.1, "Al": 17.9, "C": 10.0}, "series": ["The residual resistivity of amorphous Ni–Al–C with Ni:Al about 4:1", "The residual resistivity of amorphous Ni–Al–C with about 10 at.% C"], "method": "The Kubo–Greenwood formula, summed by our own script on the levels and velocities of plane-wave PAW DFT in VASP 6.6.1, in PBEsol, r²SCAN and LDA, all on structures that PBEsol relaxed at 520 eV on 2×2×2 k-points. Each method has one self-consistent run on each cell, on 8 other inequivalent k-points, at 400 eV, with a Gaussian smearing of 0.1 eV and the PBE PAW datasets C, Al and Ni. The moments are collinear and began parallel, but were free to turn over, and no other magnetic order was tried. Each spin's resistivity is fitted alone, and the two are combined in parallel, as if no spin flipped. PBEsol comes first, since r²SCAN tends to overestimate metals' moments. Since weak moments are easily lost, each run's charge first settled without spin, and moments of 0.4 μB on each Ni then had 20 steps of plain mixing, before Pulay's. The atoms' relaxation lacked that care, and may have had smaller moments or none. A periodic cell conducts perfectly by itself, so each one's conductivity, as a mean over directions, was summed with an added scattering rate η of 0.1 to 0.5 eV (a Lorentzian's half width), and fitted to 1/(ρ + aη) + cη. The result is the cells' mean ρ, and the extrapolation is our own. The atoms are at rest, so it leaves out phonons, as well as grain boundaries, surfaces, spin–orbit coupling and localisation beyond the cell.", "structures found by": "Three glasses of 140 atoms in a cube were quenched on the learned potential PET-MAD-XS, which has no spin, with every mass set to 40 u. Each random packing was held at 4200 K for 4 ps, cooled to 1260 K at a fixed volume, in 20 ps, and then further at zero pressure. The learned potential PET-MAD relaxed its atoms, and PBEsol then relaxed those and its volume. That is a far faster quench than any real one, and a deposited film may be less dense, differently ordered, partly crystalline or of several phases.", "our tests": "We haven't tested the size of the glass's cell, or the speed of its quench.", "lab check": "This method missed its lab check on glasses. r²SCAN (or PBEsol, for one with moments) was off by a factor of 1.5 on average, where our limit for passing is 1.35, against the measured resistivities of 14 amorphous alloys of transition metals with Si, Al or N. It was too low for 12 of them, and sevenfold too low for the richest in Si. It also put two of Ti with Si in the wrong order, among three pairs that differ only in composition. All were of two elements, only one had N, and none had Cu, Ru, Rh, Ir, B, C, O or two transition metals.", "doubts": ["Its moments began parallel, and its electrons' spins never flip. Unaligned moments or spin–orbit coupling could raise the value. r²SCAN tends to overestimate metals' moments."], "results": {"PBEsol": {"the residual resistivity, in µΩ·cm": 94.6, "the same from each cell alone, µΩ·cm": [90.8, 98.6, 94.6], "the same from η of 0.2 to 0.6 eV, µΩ·cm": 97.3, "the same for each spin alone, along the starting moments and against them, as a mean over the cells with spin, µΩ·cm": [190, 190], "states at the Fermi level, per eV and atom": 0.71, "mean and largest size of an atom's moment, μB": [0.0, 0.0], "each cell's net moment and the sum of its atoms' moments' sizes, μB": [[0.0, 0.0], [0.0, 0.0], [0.0, 0.0]]}, "r²SCAN": {"the residual resistivity, in µΩ·cm": 97.0, "the same from each cell alone, µΩ·cm": [94.1, 99.9, 97.0], "the same from η of 0.2 to 0.6 eV, µΩ·cm": 99.5, "the same for each spin alone, along the starting moments and against them, as a mean over the cells with spin, µΩ·cm": [180, 210], "states at the Fermi level, per eV and atom": 0.67, "mean and largest size of an atom's moment, μB": [0.04, 0.41], "each cell's net moment and the sum of its atoms' moments' sizes, μB": [[4.7, 4.8], [6.6, 7.0], [4.0, 4.2]]}, "LDA": {"the residual resistivity, in µΩ·cm": 93.5, "the same from each cell alone, µΩ·cm": [89.5, 97.4, 93.7], "the same from η of 0.2 to 0.6 eV, µΩ·cm": 96.2, "the same for each spin alone, along the starting moments and against them, as a mean over the cells with spin, µΩ·cm": [190, 190], "states at the Fermi level, per eV and atom": 0.7, "mean and largest size of an atom's moment, μB": [0.0, 0.0], "each cell's net moment and the sum of its atoms' moments' sizes, μB": [[0.0, 0.0], [0.0, 0.0], [0.0, 0.0]]}}, "the methods' range, as % of their mean": 4, "each element's rough share of the states at the Fermi level within the atoms' spheres, in PBEsol, %": {"Ni": 97, "Al": 1, "C": 2}, "the relaxed cells, in PBEsol": {"density, g/cm³": 7.53, "shortest and typical distance from an atom of the first element to the nearest of the second, Å": {"C–C": [1.46, 3.25], "C–Al": [2.18, 3.02], "C–Ni": [1.79, 1.86], "Al–Al": [2.58, 2.86], "Al–Ni": [2.25, 2.35], "Ni–Ni": [2.24, 2.38]}}, "the first cell": {"vectors, Å": [[11.432, 0.0, 0.0], [0.0, 11.432, 0.0], [0.0, 0.0, 11.432]], "atoms, Å": [["C", 6.1, 7.7, 5.74], ["C", 6.21, 10.81, 7.43], ["C", 1.04, 1.05, 5.36], ["C", 1.9, 1.49, 11.0], ["C", 5.68, 3.73, 5.61], ["C", 7.32, 5.62, 7.69], ["C", 4.42, 4.06, 11.12], ["C", 4.73, 2.34, 8.59], ["C", 7.44, 2.84, 10.38], ["C", 11.07, 3.74, 11.29], ["C", 3.31, 2.98, 4.07], ["C", 10.33, 10.0, 3.64], ["C", 5.95, 0.53, 1.14], ["C", 2.86, 7.04, 2.38], ["Al", 8.49, 8.72, 8.17], ["Al", 6.94, 5.84, 2.6], ["Al", 2.59, 8.22, 10.44], ["Al", 3.76, 1.31, 2.74], ["Al", 6.02, 8.57, 1.46], ["Al", 2.28, 9.67, 4.31], ["Al", 9.79, 4.99, 5.39], ["Al", 8.89, 5.39, 11.02], ["Al", 10.5, 2.02, 8.92], ["Al", 11.26, 6.09, 7.8], ["Al", 8.63, 2.97, 6.94], ["Al", 3.43, 6.58, 6.69], ["Al", 2.05, 2.69, 8.0], ["Al", 4.2, 10.57, 9.8], ["Al", 8.25, 0.18, 5.19], ["Al", 11.04, 1.76, 2.63], ["Al", 6.45, 10.06, 3.91], ["Al", 9.79, 5.95, 2.23], ["Al", 5.37, 7.94, 10.27], ["Al", 0.43, 9.11, 0.58], ["Al", 1.1, 4.85, 5.3], ["Al", 7.93, 2.22, 2.34], ["Al", 0.53, 10.15, 6.87], ["Al", 8.38, 10.98, 10.19], ["Al", 1.63, 5.62, 9.94], ["Ni", 2.51, 10.92, 8.19], ["Ni", 8.05, 1.77, 8.96], ["Ni", 2.53, 8.97, 6.52], ["Ni", 3.97, 8.54, 2.86], ["Ni", 10.37, 10.98, 8.56], ["Ni", 11.39, 8.97, 4.77], ["Ni", 9.96, 7.44, 6.06], ["Ni", 7.25, 1.32, 11.4], ["Ni", 3.38, 1.4, 9.63], ["Ni", 4.26, 11.02, 4.44], ["Ni", 4.01, 1.32, 7.22], ["Ni", 6.07, 0.43, 5.93], ["Ni", 8.14, 7.98, 2.07], ["Ni", 9.32, 2.18, 4.38], ["Ni", 4.24, 0.54, 0.36], ["Ni", 7.78, 8.6, 10.81], ["Ni", 1.72, 5.54, 2.72], ["Ni", 7.98, 11.17, 7.69], ["Ni", 10.0, 9.16, 10.09], ["Ni", 8.39, 4.25, 3.55], ["Ni", 10.73, 4.51, 9.55], ["Ni", 5.03, 10.66, 2.15], ["Ni", 1.38, 3.25, 10.23], ["Ni", 7.21, 6.77, 9.15], ["Ni", 4.51, 10.33, 6.96], ["Ni", 1.02, 3.68, 1.27], ["Ni", 5.57, 5.22, 7.91], ["Ni", 1.72, 1.19, 1.42], ["Ni", 6.46, 7.74, 3.93], ["Ni", 9.58, 6.91, 9.41], ["Ni", 5.57, 2.79, 10.25], ["Ni", 11.28, 6.62, 4.08], ["Ni", 9.25, 11.37, 3.06], ["Ni", 7.09, 2.49, 5.0], ["Ni", 10.96, 11.08, 10.99], ["Ni", 4.54, 8.54, 5.26], ["Ni", 1.97, 5.01, 7.66], ["Ni", 5.75, 4.02, 3.67], ["Ni", 10.92, 0.03, 4.84], ["Ni", 9.11, 5.24, 7.64], ["Ni", 3.71, 3.94, 9.28], ["Ni", 4.2, 7.02, 0.78], ["Ni", 11.38, 2.54, 5.2], ["Ni", 2.61, 10.5, 2.09], ["Ni", 0.08, 10.71, 2.33], ["Ni", 9.36, 9.86, 0.89], ["Ni", 4.45, 6.15, 3.04], ["Ni", 2.11, 10.94, 11.14], ["Ni", 0.25, 7.47, 10.26], ["Ni", 2.34, 2.43, 5.63], ["Ni", 5.54, 2.37, 1.46], ["Ni", 5.83, 0.67, 8.79], ["Ni", 5.27, 4.81, 1.21], ["Ni", 3.95, 9.41, 0.45], ["Ni", 5.53, 7.61, 7.5], ["Ni", 10.42, 8.42, 2.59], ["Ni", 4.67, 2.15, 4.99], ["Ni", 10.9, 8.43, 8.0], ["Ni", 0.89, 9.69, 9.44], ["Ni", 2.94, 5.0, 0.34], ["Ni", 6.2, 0.96, 3.44], ["Ni", 7.42, 10.96, 1.74], ["Ni", 3.76, 8.72, 8.48], ["Ni", 9.43, 0.87, 0.91], ["Ni", 1.36, 8.26, 2.72], ["Ni", 2.63, 7.11, 4.43], ["Ni", 9.77, 1.04, 6.76], ["Ni", 0.61, 1.1, 7.15], ["Ni", 3.77, 6.4, 9.11], ["Ni", 8.69, 6.76, 4.13], ["Ni", 3.35, 4.72, 4.64], ["Ni", 6.89, 6.57, 0.34], ["Ni", 7.53, 4.28, 9.22], ["Ni", 11.35, 1.9, 0.03], ["Ni", 9.89, 3.64, 1.42], ["Ni", 7.35, 3.89, 0.56], ["Ni", 7.68, 7.02, 6.45], ["Ni", 5.5, 5.35, 10.35], ["Ni", 11.14, 3.7, 7.22], ["Ni", 3.28, 2.67, 0.29], ["Ni", 1.01, 0.79, 9.48], ["Ni", 1.73, 7.01, 0.79], ["Ni", 9.26, 2.88, 10.73], ["Ni", 0.96, 7.22, 6.1], ["Ni", 2.46, 11.41, 5.94], ["Ni", 1.71, 7.52, 8.32], ["Ni", 3.6, 3.75, 2.41], ["Ni", 6.34, 9.61, 8.84], ["Ni", 1.66, 0.59, 3.72], ["Ni", 9.62, 9.9, 6.39], ["Ni", 8.73, 9.19, 4.27], ["Ni", 11.29, 5.55, 0.34], ["Ni", 6.13, 10.48, 11.2], ["Ni", 5.34, 5.98, 5.35], ["Ni", 6.11, 2.77, 7.35], ["Ni", 4.07, 3.89, 6.72], ["Ni", 6.91, 9.41, 6.22], ["Ni", 9.79, 7.51, 0.37], ["Ni", 10.94, 4.2, 3.46], ["Ni", 1.58, 3.08, 3.44], ["Ni", 7.28, 4.69, 5.99]]}, "notes_on_the_results": {"doubts": ["Up to 2 of a cell's light atoms ended within 1.6 Å of another, and so are bonded to each other."]}, "run_times": ["melting and quenching, on the learned potential PET-MAD-XS, 3 runs (140 atoms): 869 to 914 s each on 4 vCPUs (Intel Xeon).", "relaxations with the learned potential PET-MAD, and not DFT, 3 runs (140 atoms): 28 to 38 s each on 4 vCPUs (Intel Xeon).", "PBEsol test for moments, in VASP, 3 runs (140 atoms): 716 to 827 s each on 32 vCPUs (AMD EPYC, Intel Xeon).", "PBEsol relaxation, in VASP, 5 runs (140 atoms): 448 to 3,944 s each on 32 vCPUs (AMD EPYC).", "r²SCAN single point with optical matrix elements, in VASP, 3 runs (140 atoms): 4,342 to 9,653 s each on 32 vCPUs (AMD EPYC, Intel Xeon).", "PBEsol single point with optical matrix elements, in VASP, 3 runs (140 atoms): 1,720 to 2,717 s each on 32 vCPUs (AMD EPYC, Intel Xeon).", "LDA single point with optical matrix elements, in VASP, 3 runs (140 atoms): 1,587 to 5,240 s each on 32 vCPUs (AMD EPYC)."]}